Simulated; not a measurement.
{"formula": "Ca2PdAg", "space_group": "P2_1/m", "property": "Bader charges", "method": {"name": "r²SCAN, with Bader's analysis of the density", "program": "our DFT code", "known_error": "In our tests on over 100 crystals, our DFT code's and VASP's mean charges of an element differed by 0.01 e in the median, and by about 0.3 e at most, in perchlorates, where our DFT code's match a calculation with all the electrons."}, "notes": ["A Bader charge is not an oxidation state: in a salt it's usually smaller, and in an alloy it also counts how the atoms share the space.", "Our own script averages the atoms' charges, and gives any maximum of the density on a bond between two like atoms of a non-metal or metalloid to those atoms.", "Electrons between the atoms, as in an electride, count as an atom's unless the density has a maximum there."], "caution": "The crystal's structure or ground state is in some doubt; see the notes after the results.", "structure": {"cell": {"a": 5.885, "b": 4.492, "c": 8.041, "beta": 110.42}, "sites": [["Ca", "2e", 0.211, 0.25, 0.4342], ["Ca", "2e", 0.2279, 0.25, 0.9249], ["Pd", "2e", 0.6451, 0.25, 0.2886], ["Ag", "2e", 0.6553, 0.25, 0.7851]], "relaxed_in": "r²SCAN", "starting_structure": "a calculated one from the Alexandria database"}, "values": {"mean_charges_e": {"Ca": 1.35, "Pd": -1.57, "Ag": -1.14}, "mean_basin_volumes_Å3": {"Ca": 15.4, "Pd": 35.2, "Ag": 33.7}}, "ground_state": {"method": "r²SCAN", "program": "our DFT code", "energy_above_hull_meV_per_atom": 0, "magnetic_order": "none"}, "notes_on_the_results": {"notes": ["The remaining notes are on the crystal's structure and ground state.", "Learned potentials relaxed some other structures of this formula and put them higher, and DFT didn't calculate them, so one may still be lower."]}, "run_times": {"this_property": ["Our DFT code, r²SCAN single point with Bader charges (8 atoms, 480 k-points): 16 s on 16 vCPUs (AMD EPYC)."]}}